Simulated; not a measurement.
{"formula": "Sr2NiGa3", "space_group": "Pmm2", "property": "electric field gradients and quadrupole couplings", "method": {"name": "r²SCAN", "program": "our DFT code", "known_error": "In our tests on 74 crystals, 83 quadrupole couplings of various elements lay typically 10% from the measured ones, and within 25% four times in five, though small ones can be far off."}, "notes": ["The gradients are for atoms at rest. Vzz is the tensor's principal value of largest size. A coupling is the size of eQVzz/h, for the isotope's tabulated quadrupole moment Q (Stone, IAEA, INDC(NDS)-0833, 2021). A site's number counts its element's sites in the structure's order.", "The gradient at Ni is less sure than the known error says. In our repeats of gradients over 0.3 × 10²¹ V/m² that passed our other checks, our DFT code's and VASP's sizes differed by over a quarter at 17 of 48 sites of Ni and 12 of 44 of Ir, against 4% of all others."], "caution": "Some of these results are doubtful; see the notes after them.", "structure": {"cell": {"a": 4.268, "b": 4.668, "c": 7.334}, "sites": [["Sr", "1a", 0, 0, 0], ["Sr", "1c", 0.5, 0, 0.4898], ["Ni", "1b", 0, 0.5, 0.3223], ["Ga", "1b", 0, 0.5, 0.6468], ["Ga", "1d", 0.5, 0.5, 0.1732], ["Ga", "1d", 0.5, 0.5, 0.8253]], "relaxed_in": "r²SCAN", "starting_structure": "a calculated one from the Alexandria database"}, "values": {"sites": {"Sr1": {"Vzz_1e21_V_per_m2": -2.79, "asymmetry": 0.12, "isotope": "87Sr", "quadrupole_coupling_size_MHz": 20.6, "highest_NQR_line_MHz": 3.42}, "Sr2": {"Vzz_1e21_V_per_m2": -3.55, "asymmetry": 0.0, "isotope": "87Sr", "quadrupole_coupling_size_MHz": 26.2, "highest_NQR_line_MHz": 4.36}, "Ni": {"Vzz_1e21_V_per_m2": 1.7, "asymmetry": 0.23, "isotope": "61Ni", "quadrupole_coupling_size_MHz": 6.66, "highest_NQR_line_MHz": 3.36}, "Ga1": {"Vzz_1e21_V_per_m2": 6.4, "asymmetry": 0.28, "Vzz_axis": "along b", "isotope": "69Ga", "quadrupole_coupling_size_MHz": 26.5, "highest_NQR_line_MHz": 13.4}, "Ga2": {"Vzz_1e21_V_per_m2": 6.58, "asymmetry": 0.66, "Vzz_axis": "along b", "isotope": "69Ga", "quadrupole_coupling_size_MHz": 27.2, "highest_NQR_line_MHz": 14.6}, "Ga3": {"Vzz_1e21_V_per_m2": -3.75, "asymmetry": 0.26, "Vzz_axis": "along a", "isotope": "69Ga", "quadrupole_coupling_size_MHz": 15.5, "highest_NQR_line_MHz": 7.85}}}, "ground_state": {"method": "r²SCAN", "program": "our DFT code", "energy_above_hull_meV_per_atom": 92, "magnetic_order": "none"}, "notes_on_the_results": {"notes": ["By Löwdin's projections, Ga1's p orbital along the axis of Vzz holds 0.79 electrons, and the two across it 0.78 each on average; Ga2's p orbital along the axis of Vzz holds 0.79 electrons, and the two across it 0.80 each on average; Ga3's p orbital along the axis of Vzz holds 0.76 electrons, and the two across it 0.77 each on average. These counts move charge from anions to cations, so they compare only between sites with like neighbours, and to about 0.03 electron. In our tests an imbalance of under 0.2 electron followed the gradient poorly.", "At Sr1, Sr2 and Ni, a coarser mesh of k-points may change the gradient by up to a quarter, or by 0.04 × 10²¹ V/m² where it is small."]}, "run_times": {"this_property": ["Our DFT code, r²SCAN single point with electric field gradients (6 atoms, 2,704 k-points): 30 s on 16 vCPUs (AMD EPYC).", "Our DFT code, r²SCAN single point with electric field gradients (6 atoms, 1,320 k-points): 59 s on 4 vCPUs (AMD EPYC).", "Our DFT code, r²SCAN single point (6 atoms, 630 k-points): 46 s on 4 vCPUs (AMD EPYC).", "Together these used 15 vCPU-minutes."]}}